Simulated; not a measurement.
{"film": "amorphous In–Ga–Zn oxide (In:Ga:Zn = 5:1:3)", "defect": "one added O", "series": "Added O atoms in amorphous In–Ga–Zn oxide (In:Ga:Zn = 5:1:3), from site to site", "method": "Plane-wave PAW DFT in our DFT code, at the one k-point (¼, ¼, ¼) and at the film's own fixed lattice. r²SCAN found the structures, with the middle of a smooth cutoff at 330 eV in the searches and then at 540 eV. HSE06, DD-PBE0 and HISS are single points at those structures, at 510 eV. DD-PBE0 has 1/ε∞ = 0.255 of exact exchange, by the film's calculated ε∞, and HISS is a double range-separated hybrid. An even number of electrons was relaxed without spin, and then tested for a lower magnetic state in r²SCAN, but in the hybrids only at a peroxide's saddles with a narrow gap. \"HSE06, relaxed\" is no single point, but has each structure converged again in HSE06. At each charge DFT relaxed starting structures about the site. Where a first round of those gave a form of the wanted sort, with an even number of electrons, a learned potential proposed more. The lowest form of that sort was taken, which needn't be the lowest in the cell. Where hops were searched, it then settled, step by step, into any lower minimum that it reaches with its charge kept, either over less than 0.2 eV or, if that minimum is no hop away, by a way no higher than its lowest hop. The film wasn't annealed about it. At −2 the added O is an oxide ion like the rest, and is taken to be the one that is left over when all O are matched to the perfect film's sites by the least movement. At 0 two O are bonded, as a peroxide. The first starts lay within about 3.5 Å of the chosen O, and were followed wherever they relaxed to. The charge −1, which has one hole within 4.2 Å of the added O, was searched from their forms. A single hole counts as trapped if two atoms have at least 0.45 of its spin in r²SCAN, by Hirshfeld's moments. r²SCAN tends to spread a hole, and to distort the film too little about it. It may find none where a hybrid would, and the hybrids' single points may bind one too weakly. That, or a missed form, would make the correlation energy U too low. So a hole was also relaxed in HSE06 directly, with the metals pushed back from one O near the defect, and the spin set there. It began from r²SCAN's lowest minimum, or from the form with no hole, and r²SCAN's starts may include its result. In \"HSE06, relaxed\", levels and comparisons between sites take the lower of the two forms, unless that hole went over 4.2 Å away. Where it's over 0.1 eV the lower, those comparisons leave out the other methods' values that involve this charge, as a film's means always do. They leave out those values in every method where HSE06's hole didn't stay at the defect, and r²SCAN's lies over 0.2 eV above one that spread or went elsewhere. A formation energy has the Fermi level at the same method's conduction edge, counts O from ½O₂ at rest, and has Kumagai and Oba's correction for a charge's images. A level (q/q′) is the Fermi level at which those charges' lowest forms tie. Unless they say otherwise, levels are counted from the same method's conduction edge in the perfect cell, with its atoms at rest, so a positive one is in the band. The valence edge is that cell's highest filled level, and a level under it means that the holes would rather be in the band. Two charges' forms may lie at different places, and what is calculated from both then includes the energy of that move. The edges are from a 2×2×2 mesh through Γ. Electrons that spread over more than a quarter of the atoms are the band's, and give no value. Atoms' charges and spins, lengths and harmonic wavenumbers are r²SCAN's, the last with all but the defect's own atoms held. A free energy adds the ideal gases, those atoms' modes and an O₂'s spin states, less the chosen O's three modes for each O of the film that those atoms include or replace, and no other change in the film's vibrations or edges. To see whether the glass itself had relaxed, each of r²SCAN's forms was undone and relaxed, which can miss a gain. A form one hop away wasn't, and may include one. It's the end of a hop that was recorded, and others may end lower. In, Ga and Zn count as bonded to O, F or N within 2.65, 2.35 and 2.5 Å, and to Cl within 0.35 more. Two anions are bonded within 2.1 Å, or 2.3 with Cl. A metal's count of O leaves out an added O₂. Its bond to O is broken or made if it passes that length by 0.15 Å on both sides. Coordinates are in Å from the middle of the defect's anions, or from the O that has most of a lone hole, as are a form's distances to the chosen site and to other forms. The film's change leaves out any atom that is added or taken out, with its bonds.", "film's_making": "The film is modelled by 6 cubic, periodic and stoichiometric cells of 168 atoms, with no surface and no hydrogen of their own. A learned potential cooled each from a melt, at 10 K/ps from 1,900 to 700 K, at no pressure. 2 more of this film's cells were dropped for beginning to crystallise. r²SCAN relaxed the cells to zero pressure, though a cube keeps a shear stress of about 1 GPa, and aged them: it put a vacancy (neutral, and +2) or a proton at each O, or a hydride beside each metal atom, relaxed, undid that and relaxed again, and kept any form that was over 0.04 eV lower with no O–O or metal–metal bond. A wider search can still find lower ones. A sputtered or ALD film isn't made so, and its structure may differ.", "known_errors": "At 30 sites of ten such defects in three compositions, r²SCAN's search was repeated with up to twice the starts and other random shakes. Of their 55 forms, 51 kept their energy within 0.05 eV. The other four differed by 0.3 to 0.5 eV (20 to 35% of r²SCAN's mean gap), two each way, so a search can miss a lower form. In cells four times as large, relaxed again in r²SCAN at the lower cutoff and with no new search, 55 formation energies moved by 0.13 eV, and 39 levels by 0.12 (root mean squares; both about 9% of that gap). Those of charged added O, of two holes and of two trapped electrons moved by up to 0.5. At the same structures, 16 r²SCAN levels differed in VASP by 0.04 eV, and 47 formation energies by 0.08 (root mean squares; 3 and 6% of that gap). From each method's conduction edge, 27 two-electron levels of added O, and of N, F or Cl in an O's place, lay on average 0.60 eV higher in r²SCAN than in the RPA with G₀W₀'s edge, and 0.42 higher in HSE06 (20 and 14% of G₀W₀'s gap). DD-PBE0's and HISS's differed from the RPA's by 2 and 4% of it (root mean squares).", "lab_check": "No energy or level of this defect in an amorphous film was compared with a measurement, so those and their trends with composition are unchecked. We found no sound measured energy of a peroxide of In, Ga or Zn. In crystals, the enthalpies of making Li₂O₂, SrO₂ and BaO₂ from their metals' oxides and O₂ were compared with measured ones, at 298 K and with r²SCAN's harmonic modes. HSE06's were too high by 0.29 eV for each added O (a root mean square; 49% of their size), which misses our bar of 0.2 eV, DD-PBE0's by 49%, HISS's by 41% and r²SCAN's by 27%. HSE06's changes between metals were off by 17% of the measured changes, within our bar of 50%. HSE06's gap of amorphous InGaZnO₄ is 21% under measured ones, and DD-PBE0's and HISS's are 8 to 9% over.", "cell": {"atoms": "In40 Ga8 Zn24 O96", "side_Å": 12.89, "film's_density_g/cm³": 6.31}, "site": "cell 1, site 108, an O that was chosen at random, apart from its cell's others", "cell's_gap_eV": {"r²SCAN": 1.08, "HSE06": 2.11, "DD-PBE0": 2.85, "HISS": 3.04, "HSE06, relaxed": 2.16}, "calculated_static_permittivity_in_the_correction": 14.3, "charges": [{"charge": "0", "starting_structures": "48", "it_is": "a peroxide ion", "bonds": ["O–O at 1.479 Å"], "its_anions": [{"atom": "O", "its_metals_(and_how_many_O_each_has)": "Zn at 2.02 Å (4 O), Zn at 2.10 Å (5 O), In at 2.23 Å (6 O)", "Bader_charge_e": -0.73}, {"atom": "O", "its_metals_(and_how_many_O_each_has)": "Zn at 2.00 Å (4 O), In at 2.31 Å (6 O)", "Bader_charge_e": -0.69}], "from_the_chosen_site_Å": 3.08, "film's_change": {"furthest_move": "O by 0.59 Å", "move_over_0.5_Å": "1 O and 3 Zn", "bonds_broken": "1 In–O and 3 Zn–O", "bonds_made": "1 In–O and 2 Zn–O"}, "atoms_within_3.5_Å_xyz": "O -0.41 -0.57 0.24; O 0.41 0.57 -0.24; Zn 0.69 1.80 1.30; Zn 0.52 -1.78 1.56; Zn -1.20 -1.76 -1.30; In -2.17 0.36 1.25; In -0.79 1.79 -1.78; O -0.99 -0.27 -2.54; O -0.85 1.58 2.35; O -2.58 1.69 -0.45; O 2.30 -1.98 0.78; O -2.98 -1.06 -0.33; O 1.57 2.82 -0.22; O 0.87 -0.77 3.13; In 3.40 -0.22 0.73; O 0.24 -3.05 -1.68", "its_own_atoms'_wavenumbers_cm⁻¹": [864, 477, 429, 380, 289, 266], "formation_energy_eV": {"r²SCAN": 0.42, "HSE06": 0.69, "DD-PBE0": 0.68, "HISS": 0.65, "HSE06, relaxed": 0.68}, "to_add_for_a_free_energy_eV": {"against": "0.2 bar of O₂"}}, {"charge": "−1", "starting_structures": "9, of which 7 trapped their charge on other atoms", "its_anions": [{"atom": "O", "its_metals_(and_how_many_O_each_has)": "Ga at 2.06 Å (5 O), Zn at 2.10 Å (5 O), In at 2.18 Å (6 O)", "Bader_charge_e": -0.97, "spin": 0.57}], "atoms_with_at_least_0.1_of_the_hole's_spin": [{"atom": "O", "its_metals_(and_how_many_O_each_has)": "Ga at 2.06 Å (5 O), Zn at 2.10 Å (5 O), In at 2.18 Å (6 O)", "Bader_charge_e": -0.97, "spin": 0.57, "is_the_defect's_own_atom": true}, {"atom": "O", "its_metals_(and_how_many_O_each_has)": "Ga at 1.89 Å (5 O), In at 2.15 Å (6 O), In at 2.22 Å (6 O)", "Bader_charge_e": -1.1, "spin": 0.34, "from_the_first_Å": 2.35, "is_the_defect's_own_atom": false}], "from_the_chosen_site_Å": 7.45, "film's_change": {"furthest_move": "Zn by 0.52 Å", "move_over_0.5_Å": "1 Zn", "bonds_broken": "1 In–O and 1 Zn–O", "bonds_made": "2 In–O and 1 Zn–O"}, "atoms_within_3.5_Å_xyz": "O 0.00 0.00 0.00; Ga 0.42 1.40 1.45; Zn 1.52 -1.23 0.75; In -0.87 -0.72 -1.86; O -0.95 0.29 2.12; O 2.10 0.57 1.64; O 0.65 0.66 -2.58; O 0.38 2.84 0.20; O 2.13 -1.65 -1.09; O -1.95 1.25 -1.97; O 0.35 -2.41 1.83; Zn 2.37 -0.05 -2.06; O -1.62 -2.52 -1.02; In -0.26 2.64 -1.77; Zn -2.92 1.75 -0.39", "formation_energy_eV": {"r²SCAN": -0.31, "HSE06": 0.01, "DD-PBE0": -0.32, "HISS": -0.39, "HSE06, relaxed": -0.03}, "of_which_the_images'_correction_in_r²SCAN_eV": 0.1, "the_hole_as_it_relaxed_in_HSE06_directly,_with_that_method's_lengths_and_spins": {"its_anions": [{"atom": "O", "its_metals_(and_how_many_O_each_has)": "Ga at 2.12 Å (5 O), Zn at 2.15 Å (5 O), In at 2.19 Å (6 O)", "spin": 0.75}], "atoms_with_at_least_0.1_of_the_hole's_spin": [{"atom": "O", "its_metals_(and_how_many_O_each_has)": "Ga at 2.12 Å (5 O), Zn at 2.15 Å (5 O), In at 2.19 Å (6 O)", "spin": 0.75, "is_the_defect's_own_atom": true}, {"atom": "O", "its_metals_(and_how_many_O_each_has)": "Ga at 1.87 Å (5 O), In at 2.12 Å (6 O), In at 2.19 Å (6 O)", "spin": 0.18, "from_the_first_Å": 2.4, "is_the_defect's_own_atom": false}], "from_the_chosen_site_Å": 7.43, "from_the_other_charges'_forms_Å": {"0": 6.4, "−2": 0.6}, "film's_change": {"furthest_move": "Zn by 0.52 Å", "move_over_0.5_Å": "1 Zn", "bonds_broken": "1 In–O and 1 Zn–O", "bonds_made": "2 In–O and 1 Zn–O"}, "formation_energy_eV": {"HSE06, relaxed": -0.03}}}, {"charge": "−2", "starting_structures": "39", "it_is": "an oxide ion", "its_anions": [{"atom": "O", "its_metals_(and_how_many_O_each_has)": "Ga at 2.02 Å (5 O), Zn at 2.03 Å (5 O), Zn at 2.13 Å (4 O), In at 2.16 Å (6 O)", "Bader_charge_e": -1.29}], "from_the_chosen_site_Å": 6.94, "film's_change": {"furthest_move": "O by 0.56 Å", "move_over_0.5_Å": "2 O and 1 Zn", "bonds_broken": "2 In–O and 2 Zn–O", "bonds_made": "2 In–O and 1 Zn–O"}, "atoms_within_3.5_Å_xyz": "O 0.00 0.00 0.00; Ga -0.11 1.19 1.63; Zn 1.07 -1.40 1.01; Zn 1.60 -0.04 -1.40; In -1.28 -0.76 -1.56; O 0.09 0.61 -2.50; O 1.60 0.44 2.05; O 1.61 -1.92 -0.83; O -0.21 2.72 0.47; O -1.49 0.18 2.39; In -0.70 2.53 -1.54; O -2.46 1.17 -1.65; O -0.13 -2.50 2.14; O -2.08 -2.54 -0.70", "its_own_atoms'_wavenumbers_cm⁻¹": [531, 424, 325], "formation_energy_eV": {"r²SCAN": -1.01, "HSE06": -1.01, "DD-PBE0": -1.67, "HISS": -1.87, "HSE06, relaxed": -1.1}, "of_which_the_images'_correction_in_r²SCAN_eV": 0.4, "to_add_for_a_free_energy_eV": {"against": "0.2 bar of O₂"}}], "between_the_charges'_forms_in_r²SCAN_Å": {"0 and −1": 6.4, "0 and −2": 6.7, "−1 and −2": 0.6}, "levels_from_the_conduction_edge_eV": {"(0/−2)": {"r²SCAN": -0.71, "HSE06": -0.85, "DD-PBE0": -1.17, "HISS": -1.26, "HSE06, relaxed": -0.89}, "(0/−1)": {"r²SCAN": -0.73, "HSE06": -0.68, "DD-PBE0": -1.0, "HISS": -1.04, "HSE06, relaxed": -0.71}, "(−1/−2)": {"r²SCAN": -0.7, "HSE06": -1.02, "DD-PBE0": -1.35, "HISS": -1.48, "HSE06, relaxed": -1.07}}, "those_levels_over_the_valence_edge_eV": {"(0/−2)": {"r²SCAN": 0.37, "HSE06": 1.25, "DD-PBE0": 1.67, "HISS": 1.78, "HSE06, relaxed": 1.27}, "(0/−1)": {"r²SCAN": 0.36, "HSE06": 1.42, "DD-PBE0": 1.85, "HISS": 2.01, "HSE06, relaxed": 1.44}, "(−1/−2)": {"r²SCAN": 0.39, "HSE06": 1.08, "DD-PBE0": 1.5, "HISS": 1.56, "HSE06, relaxed": 1.09}}, "correlation_energy_U,_the_second_electron's_level_less_the_first's_eV": {"r²SCAN": 0.03, "HSE06": -0.34, "DD-PBE0": -0.35, "HISS": -0.44, "HSE06, relaxed": -0.35}, "stablest_of_these_charges_at_the_conduction_edge,_before_any_hop": {"r²SCAN": "−2", "HSE06": "−2", "DD-PBE0": "−2", "HISS": "−2", "HSE06, relaxed": "−2"}, "those_methods_agree_on_it": true, "note_on_the_runs": "A run of rough relaxations has up to four, with the time of all and the steps of the longest.", "run_times": ["rough r²SCAN relaxations of a search, in our DFT code, 36 runs (168 to 169 atoms): 70 to 1,003 s each on 4 vCPUs (AMD EPYC, Intel Xeon).", "relaxations with a learned potential, and not DFT, 2 runs (169 atoms): 7 s each on one shared H100.", "r²SCAN relaxation and single point, in our DFT code, 6 runs (168 to 169 atoms): 146 to 1,050 s each on 8 vCPUs (AMD EPYC, Intel Xeon).", "single points in HSE06, DD-PBE0, HISS, with the search for lower states, in our DFT code, 3 runs (169 atoms): 41 to 113 s each on one H100.", "HSE06 relaxation and single point, in our DFT code, 4 runs (169 atoms): 23 to 57 s each on one H100.", "r²SCAN force constants by finite differences, in our DFT code, 3 runs (168 to 169 atoms): 208 to 355 s each on 8 vCPUs (AMD EPYC).", "the molecule O₂ in each method, in our DFT code (2 atoms): 43 s on one H200.", "rough r²SCAN relaxations of a search, in our DFT code (168 atoms): 58 s on 8 vCPUs (AMD EPYC).", "r²SCAN relaxation and single point, in our DFT code (168 atoms): 18 s on one H200.", "single points in HSE06, DD-PBE0, HISS, with the search for lower states, in our DFT code (168 atoms): 40 s on one H200.", "HSE06 relaxation and single point, in our DFT code (168 atoms): 23 s on one H200.", "single points in r²SCAN, HSE06, DD-PBE0, HISS, with the search for lower states, in our DFT code (168 atoms): 125 s on one H100.", "single points in HSE06, with the search for lower states, in our DFT code (168 atoms): 44 s on one H200."]}